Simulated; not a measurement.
{"property": "how strain changes a hop's barrier", "host": "zinc-blende ZnS", "formula": "ZnS", "defect": "an interstitial F", "symbol": "F_i", "method": "Plane-wave PAW DFT, in a supercell of 256 sites with one k-point away from Γ, Gaussian smearing of 0.01 eV and no symmetry, at 0 K and without vibrations, dispersion or spin–orbit coupling. The starts are the lowest form and the highest saddle of the lowest path for long-range travel that a search with elastic bands had found in r²SCAN, without strain and with an older build. r²SCAN relaxed the atoms to 0.005 eV/Å without strain, and to 0.01 at each strain of the series. The saddle, to twice those forces, came from a minimum-mode search that tested its curvature and order once but not its ends, and was mostly followed by relaxations across that mode and our own Newton steps along it. HSE06 and PBEsol each moved the atoms again, without strain. Each method has its own lattice and elastic constants, and its cutoff's middle is 570 eV in r²SCAN, 510 eV in HSE06 and 510 eV in PBEsol. Each relaxed cell was searched for lower electronic states. A strained one starts from the unstrained structure and magnetic order, so another form may come lower under strain. Dipoles come from the stress less the perfect supercell's, averaged over the defect's own symmetry. Charged formation energies have Kumagai and Oba's correction, with r²SCAN's static permittivity and its slope in the strain. Their dipoles take the band edge's own slope, in place of the program's estimated offset. A barrier is a plain difference of energies.", "known_error": "This kind missed its check against measurements. The main methods missed five measured migration volumes, all small, by 93% of their mean size on average. Only one was in a host with a gap, germanium, where r²SCAN has the right sign but over twice the size. No saddle's anisotropy was checked. A migration volume can depend on the supercell's size, mostly in oxides and Ge. In r²SCAN a larger supercell changed 13 of 77 migration volumes by over 10% and 0.5 Å³, with a median of 19% among those. Ten of them were among the 32 in oxides, and two among the five in Ge.", "definitions": "Strain and stress are positive in tension. The conventional cell's a lies along x and its b in the plane of x and y, and tensors are listed as xx, yy, zz, yz, xz and xy. The elastic dipole is minus the formation energy's slope in the strain, with the atoms' chemical potentials fixed. The relaxation volume is that energy's slope in the pressure, where 1 Å³ is 6.24 meV/GPa. It's the crystal's change of volume at a fixed number of sites. An atom's listed neighbours are only its nearest, and may leave out bonds that are over about a tenth longer. A charged defect's values depend on where its electrons go, and have the Fermi level tied to the valence band's top unless they name the conduction band. Where a strain splits either edge, dipoles and slopes take its mean. The barrier is the saddle's energy over the lowest form's, which needn't lie beside it, and leaves out the defect's formation. The migration dipole is the saddle's less the mean over the lowest form's orientations, and a positive migration volume means that pressure raises the barrier. Under biaxial strain the crystal is a film on the named plane with a free face, and under uniaxial stress a bar along the named direction with free sides, both by linear elasticity. Slopes are for the printed orientation under each equivalent plane or direction. The series takes at each sign the one that lowers the energy most, as if the defect could turn, and does so for the form and the saddle separately, so it gives the easiest copy of this hop, which needn't be enough for long-range travel. The barrier's slopes hold only while a strain splits the lowest form's orientations by less than kT.", "notes": ["This charge needn't be the stable one at a given Fermi level."], "host_crystal": {"space_group": "F-43m", "a_b_c_Å": {"r²SCAN": [5.39, 5.39, 5.39], "HSE06": [5.425, 5.425, 5.425], "PBEsol": [5.356, 5.356, 5.356]}, "volume_per_atom_Å3": {"r²SCAN": 19.58, "HSE06": 19.96, "PBEsol": 19.21}, "bulk_modulus_GPa": {"r²SCAN": 79, "HSE06": 75, "PBEsol": 79}, "elastic_constants_in_r²SCAN_GPa": {"C11": 107, "C12": 64, "C44": 50}, "band_gap_eV": {"r²SCAN": 2.71, "HSE06": 3.28, "PBEsol": 2.09}, "gap_under_pressure_meV_per_GPa": {"r²SCAN": 58.5, "HSE06": 63.2, "PBEsol": 54.6}}, "lowest_form": {"charge": -1, "net_spin_μB": 0, "structure_in_r²SCAN": {"point_group_within_0.04_Å": "-43m", "in_words": "One F lies between the sites, with 4 Zn at 2.17 Å.", "nearest_atoms_Å": ["F 0.00 0.00 0.00", "Zn 1.25 1.25 1.25", "Zn 1.25 -1.25 -1.25", "Zn -1.25 1.25 -1.25", "Zn -1.25 -1.25 1.25"]}, "Bader_charges_and_volumes_in_r²SCAN": "F -0.82 e and 10.5 Å³; the perfect host's S -0.97 e and 26.1 Å³; the perfect host's Zn +0.97 e and 13.1 Å³", "elastic_dipole_eV": {"r²SCAN": [3.4, 3.4, 3.4, 0.0, 0.0, 0.0], "HSE06": [3.3, 3.3, 3.3, 0.0, 0.0, 0.0], "PBEsol": [3.3, 3.3, 3.3, 0.0, 0.0, 0.0]}, "relaxation_volume_Å3": {"r²SCAN": 7.0, "HSE06": 7.1, "PBEsol": 6.6}, "relaxation_volume_with_the_Fermi_level_at_the_conduction_band_Å3": {"r²SCAN": -2.4, "HSE06": -3.0, "PBEsol": -2.1}}, "saddle": {"charge": -1, "net_spin_μB": 0, "structure_in_r²SCAN": {"point_group_within_0.04_Å": "mm2", "in_words": "One F lies between the sites, with 1 Zn at 2.04 Å. The host's other largest moves are S by 0.38 Å and S by 0.38 Å.", "nearest_atoms_Å": ["F 0.00 0.00 0.00", "Zn 0.00 2.04 0.00", "S -1.60 1.11 1.60", "S 1.60 1.11 -1.60"]}, "Bader_charges_and_volumes_in_r²SCAN": "F -0.82 e and 11.3 Å³", "elastic_dipole_eV": {"r²SCAN": [2.9, 1.1, 2.9, 0.0, -4.1, 0.0], "HSE06": [3.0, 1.0, 3.0, 0.0, -4.1, 0.0], "PBEsol": [2.6, 1.0, 2.6, 0.0, -3.5, 0.0]}, "relaxation_volume_Å3": {"r²SCAN": 4.7, "HSE06": 5.0, "PBEsol": 4.2}, "relaxation_volume_with_the_Fermi_level_at_the_conduction_band_Å3": {"r²SCAN": -4.7, "HSE06": -5.2, "PBEsol": -4.6}}, "hop": {"largest_moves_between_its_ends": "F by (-2.7, 0.0, -2.7) Å", "barrier_eV": {"r²SCAN": 1.35, "HSE06": 1.32, "PBEsol": 1.17}, "migration_dipole_eV": {"r²SCAN": [-0.5, -2.4, -0.5, 0.0, -4.1, 0.0], "HSE06": [-0.3, -2.4, -0.3, 0.0, -4.1, 0.0], "PBEsol": [-0.7, -2.3, -0.7, 0.0, -3.5, 0.0]}, "migration_volume_Å3": {"r²SCAN": -2.3, "HSE06": -2.1, "PBEsol": -2.5}, "slopes_of_the_barrier": {"meV_per_%_of_biaxial_strain": {"(0 0 1), (1 0 0)": {"r²SCAN": 23, "HSE06": 23, "PBEsol": 22}, "(0 1 0)": {"r²SCAN": -19, "HSE06": -22, "PBEsol": -14}}, "meV_per_%_of_strain_under_uniaxial_stress": {"[1 1 0], [1 -1 0], [0 1 1], [0 1 -1]": {"r²SCAN": 12, "HSE06": 12, "PBEsol": 11}, "[1 0 -1]": {"r²SCAN": -50, "HSE06": -51, "PBEsol": -42}, "[1 0 1]": {"r²SCAN": 30, "HSE06": 29, "PBEsol": 27}}}, "classical_rates_with_an_assumed_prefactor_of_1e13_per_s": {"at_400_°C": {"log10_of_hops_per_s": {"r²SCAN": 2.9, "HSE06": 3.1, "PBEsol": 4.2}, "factor_at_1_GPa_of_pressure": {"r²SCAN": 1.3, "HSE06": 1.3, "PBEsol": 1.3}, "range_of_the_methods_in_decades": 1.3}}}, "agreement_of_the_methods": "Each of the defect's volumes and slopes has 3 methods. Of the 10 that aren't close to zero, they agree on every sign, and their range is a median 12% of the largest size.", "series_in_r²SCAN": {"hydrostatic_pressure": {"volume_change_%": [-1.5, 0.0, 1.5], "pressure_GPa": [1.22, 0.0, -1.14], "lowest_form": {"mean_distance_from_F_to_its_4_nearest_Zn_Å": [2.157, 2.165, 2.173]}, "saddle": {"mean_distance_from_F_to_its_1_nearest_Zn_Å": [2.043, 2.036, 2.028]}, "barrier_eV": [1.332, 1.35, 1.365]}, "biaxial_strain_on_(0 0 1)_unless_another_is_named": {"strain_%": [-2.0, -1.0, 0.0, 1.0, 2.0], "stress_GPa": [-2.03, -0.98, 0.0, 0.92, 1.78], "volume_change_per_unit_strain": 0.8, "lowest_form": {"mean_distance_from_F_to_its_4_nearest_Zn_Å": [2.159, 2.162, 2.165, 2.168, 2.171]}, "saddle": {"plane": ["(0 0 1)", "(0 0 1)", null, "(0 1 0)", "(0 1 0)"], "mean_distance_from_F_to_its_1_nearest_Zn_Å": [2.019, 2.023, 2.036, 2.002, 1.978]}, "barrier_eV": [1.268, 1.318, 1.35, 1.325, 1.287]}, "uniaxial_stress_along_[1 1 0]_unless_another_is_named": {"strain_%": [-1.0, 0.0, 1.0], "stress_GPa": [-0.99, 0.0, 0.96], "volume_change_per_unit_strain": 0.41, "lowest_form": {"mean_distance_from_F_to_its_4_nearest_Zn_Å": [2.163, 2.165, 2.167]}, "saddle": {"direction": ["[1 0 1]", null, "[1 0 -1]"], "mean_distance_from_F_to_its_1_nearest_Zn_Å": [2.034, 2.036, 1.996]}, "barrier_eV": [1.318, 1.35, 1.298]}}, "run_times": ["r²SCAN relaxation and search for lower states of the perfect supercell, in the DFT code (256 atoms): 295 s on 32 vCPUs (AMD EPYC).", "r²SCAN relaxation and search for lower states, in the DFT code (257 atoms): 366 s on 32 vCPUs (Intel Xeon).", "r²SCAN relaxations and searches for lower states under strain of the perfect supercell, in the DFT code, 6 runs (256 atoms): 405 to 1,006 s each on 32 vCPUs (AMD EPYC, Intel Xeon).", "r²SCAN relaxations and searches for lower states under strain, in the DFT code (257 atoms): 2,066 s on 32 vCPUs (AMD EPYC).", "r²SCAN saddle search and search for lower states, in the DFT code (257 atoms): 1,631 s on 32 vCPUs (AMD EPYC 9755).", "r²SCAN saddle searches and searches for lower states under strain, in the DFT code (257 atoms): 2,284 s on 32 vCPUs (Intel Xeon).", "HSE06 relaxation and search for lower states of the perfect supercell, in the DFT code (256 atoms): 72 s on one H200.", "HSE06 relaxation and search for lower states, in the DFT code (257 atoms): 93 s on one H100.", "HSE06 saddle search and search for lower states, in the DFT code (257 atoms): 97 s on one H100.", "PBEsol relaxation and search for lower states of the perfect supercell, in the DFT code (256 atoms): 207 s on 32 vCPUs (AMD EPYC).", "PBEsol relaxation and search for lower states, in the DFT code (257 atoms): 452 s on 32 vCPUs (Intel Xeon).", "PBEsol saddle search and search for lower states, in the DFT code (257 atoms): 178 s on 32 vCPUs (AMD EPYC)."]}